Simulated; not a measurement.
{"formula": "Li3Sc3HfS8", "space_group": "R-3m", "property": "refractive index and optical absorption", "method": {"name": "r²SCAN by independent particles, moved to HSE06's gap, without excitons, local fields, phonons or spin–orbit coupling", "program": "dft", "known_error": "In our tests on 54 crystals with direct gaps over 1.2 eV, it missed the refractive index measured below the gap by 3% on average, while Abbe numbers were about a quarter too high, and absorption near the edge was often only half the measured."}, "notes": ["The onsets share the error of HSE06's gap. In our tests on 150 semiconductors to which it gave 1 to 4 eV, HSE06 missed the measured gap by 0.3 eV on average, and was up to about 1 eV too narrow in ionic ones.", "The remaining notes are on the crystal's structure and ground state.", "The gap in r²SCAN is typically 20 to 30% too narrow, by our tests."], "caution": "Some of these results are doubtful; see the notes after them.", "values": {"refractive_index_at_long_wavelengths": 2.5, "electronic_permittivity": 6.26, "refractive_index_at_589_nm": 2.7, "refractive_index_at_589_nm_by_polarisation": {"across c": 2.79, "along c": 2.5}, "birefringence_at_long_wavelengths": 0.204, "birefringence_at_589_nm": 0.286, "abbe_number": null, "onset_of_direct_absorption_at_1_per_μm_eV": 3.25, "onset_above_band_gap_eV": 0.93, "onset_of_direct_absorption_at_10_per_μm_eV": 3.38, "direct_absorption_at_589_nm_per_μm": 0, "efficiency_of_an_ideal_solar_cell_0.5_μm_thick_by_direct_absorption_percent": 5.8}, "structure": {"cell": {"a": 7.373, "c": 18.329}, "sites": [["Li", "9d", 0.5, 0, 0.5], ["Sc", "9e", 0.5, 0, 0], ["Hf", "3a", 0, 0, 0], ["S", "6c", 0, 0, 0.2538], ["S", "18h", 0.1643, 0.8357, 0.0787]], "relaxed_in": "r²SCAN", "starting_structure": "a calculated one from the Alexandria database"}, "ground_state": {"method": "r²SCAN", "program": "dft", "energy_above_hull_meV_per_atom": 3, "magnetic_order": "none"}, "notes_on_the_results": {"notes": ["Every transition is moved up by 0.60 eV, which makes the least direct gap 2.32 eV, as in HSE06. That is also its band gap.", "The transition across r²SCAN's least direct gap, at Γ, is weak: its Kane energy 2|p|²/m is 0.03 eV, as a mean over polarisations (0.04 across c and 0.00 along c). That is summed over the 2 transitions within about 0.03 eV of the lowest. The first transition at that point whose mean Kane energy is 1 eV or more lies 0.97 eV higher.", "Direct absorption that is under 1 per μm, but can still matter in a thick piece, begins at the least direct gap of 2.32 eV.", "Some polarisation reaches 1 per μm at 3.04 eV, and at 3.35 eV all of them do, a spread of 0.31 eV. By axis, it is first reached at 3.04 eV across c and 3.35 eV along c.", "Up to 9 eV, the mean ε₂, smoothed by 0.1 eV, has peaks of 12 at 3.8 eV and 9.1 at 5.9 eV.", "The mean index rises by 0.1849 from 656 to 486 nm, for an Abbe number of 9.2, which doesn't count, since the crystal absorbs at or near those wavelengths.", "Sunlight (AM1.5G) offers 8.6 mA/cm² above the band gap of 2.32 eV, of which a film 500 nm thick on a mirror, with no reflection at its front, absorbs 3.1. With only the radiative loss of a perfect absorber with that gap, a film's efficiency would be 5.8%.", "Spin–orbit coupling, which is left out, narrows the least direct gap by 0.06 eV, and may move the onsets by as much."]}, "run_times": {"this_property": ["HSE06 single point with band energies (15 atoms, 3×3×3 k-mesh, bands at 3 k-points): 27 s on 16 vCPUs (AMD EPYC).", "r²SCAN single point with independent-particle optics (15 atoms, 4×4×4 k-mesh, 135 bands, k·p interpolation between the k-points): 29 s on 4 vCPUs (AMD EPYC).", "r²SCAN single point with independent-particle optics (15 atoms, 4×4×4 k-mesh, 1 k-point for the optics, 44 empty bands): 9 s on 4 vCPUs (AMD EPYC).", "Together these used 9.7 vCPU-minutes."]}}